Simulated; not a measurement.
{"formula": "Ti2S3", "space_group": "P-31c", "property": "electric field gradients and quadrupole couplings", "method": {"name": "r²SCAN", "program": "dft", "known_error": "In our tests on 74 crystals, 83 quadrupole couplings of various elements lay typically 10% from the measured ones, and within 25% four times in five, though small ones can be far off."}, "notes": ["The gradients are for atoms at rest. Vzz is the tensor's principal value of largest size. A coupling is the size of eQVzz/h, for the isotope's tabulated quadrupole moment Q (Stone, IAEA, INDC(NDS)-0833, 2021). A site's number counts its element's sites in the structure's order.", "The remaining notes are on the crystal's structure and ground state.", "The crystal lies 18 meV per atom above another structure of this formula, one built by analogy with a form of Hf₂Se₃, in space group Cc."], "caution": "Some of these results are doubtful; see the notes after them.", "values": {"sites": {"Ti1": {"Vzz_1e21_V_per_m2": -2.44, "asymmetry": 0.0, "Vzz_axis": "along c", "isotope": "49Ti", "quadrupole_coupling_size_MHz": 14.5, "highest_NQR_line_MHz": 3.12}, "Ti2": {"Vzz_1e21_V_per_m2": -5.18, "asymmetry": 0.0, "Vzz_axis": "along c", "isotope": "49Ti", "quadrupole_coupling_size_MHz": 30.9, "highest_NQR_line_MHz": 6.63}, "Ti3": {"Vzz_1e21_V_per_m2": -4.18, "asymmetry": 0.0, "Vzz_axis": "along c", "isotope": "49Ti", "quadrupole_coupling_size_MHz": 25.0, "highest_NQR_line_MHz": 5.35}, "S": {"Vzz_1e21_V_per_m2": 1.38, "asymmetry": 0.72, "isotope": "33S", "quadrupole_coupling_size_MHz": 2.31, "highest_NQR_line_MHz": 1.25}}}, "structure": {"cell": {"a": 5.947, "c": 11.547}, "sites": [["Ti", "2b", 0, 0, 0], ["Ti", "2c", "1/3", "2/3", 0.25], ["Ti", "4f", "1/3", "2/3", 0.4993], ["S", "12i", 0.0005, 0.3314, 0.1255]], "relaxed_in": "r²SCAN", "starting_structure": "a guess, made by putting other elements into another crystal's structure, and relaxing or resizing it with learned potentials"}, "ground_state": {"method": "r²SCAN", "program": "dft", "energy_above_hull_meV_per_atom": 18, "magnetic_order": "none"}, "notes_on_the_results": {"notes": ["At S, a coarser mesh of k-points may change the gradient by up to a quarter, or by 0.04 × 10²¹ V/m² where it is small."]}, "run_times": {"this_property": ["r²SCAN single point with electric field gradients, 2 runs (20 atoms): 11 s (324 k-points) and 16 s (600 k-points) on 16 vCPUs (AMD EPYC)."]}}